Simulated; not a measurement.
{"formula": "Th2N2Te", "space_group": "I4/mmm", "property": "band gap", "method": {"name": "HSE06, without phonons or spin–orbit coupling, but for the values that name the coupling", "program": "dft", "known_error": "In our tests on 150 semiconductors to which it gave 1 to 4 eV, HSE06 missed the measured gap by 0.3 eV on average, and was up to about 1 eV too narrow in ionic ones."}, "notes": ["HSE06's band edges were sought on its k-mesh, at points where the ground state's bands lie at or near their edges, and where its own levels pointed to a narrower gap. So a place that symmetry doesn't fix is usually taken from those bands, and is only rough.", "The change that spin–orbit coupling makes to the gap is from HSE06 made self-consistent with it.", "In our tests on 16 gaps under 4 eV, HSE06 with the coupling was 0.2 eV narrower than measured on average, and it can be 1 eV narrower in an ionic crystal.", "Coordinates of k are in the reciprocal axes of the conventional cell."], "structure": {"cell": {"a": 4.103, "c": 13.177}, "sites": [["Th", "4e", 0, 0, 0.3364], ["N", "4d", 0, 0.5, 0.25], ["Te", "2a", 0, 0, 0]], "relaxed_in": "r²SCAN", "starting_structure": "a measured one from the Crystallography Open Database"}, "values": {"band_gap_eV": 2.35, "gap_type": "indirect, but nearly direct", "valence_top_at": "Γ", "conduction_bottom_at": "near k = (0.38, 0.38, 1)", "least_direct_gap_eV": 2.38, "least_direct_gap_at": "Γ", "band_gap_with_spin_orbit_eV": 1.95, "gap_type_with_spin_orbit": "indirect", "least_direct_gap_with_spin_orbit_eV": 2.05}, "ground_state": {"method": "r²SCAN", "program": "dft", "energy_above_hull_meV_per_atom": 0, "band_gap_eV": 2.04, "band_gap_with_spin_orbit_eV": 1.76, "magnetic_order": "none"}, "run_times": {"this_property": ["HSE06 single point with band energies, 2 runs (5 atoms): 6 s (32 k-points, bands at 1 k-point) and 9 s (147 k-points, bands at 5 k-points) on 16 vCPUs (AMD EPYC).", "HSE06+SOC single point with band energies (5 atoms, 32 k-points, bands at 1 k-point): 29 s on 16 vCPUs (AMD EPYC).", "Together these used 12 vCPU-minutes."]}}